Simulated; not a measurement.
{"formula": "CaLaAg4", "space_group": "Imm2", "property": "electric field gradients and quadrupole couplings", "method": {"name": "r²SCAN", "program": "dft", "known_error": "In our tests on 74 crystals, 83 quadrupole couplings of various elements lay typically 10% from the measured ones, and within 25% four times in five, though small ones can be far off."}, "notes": ["The gradients are for atoms at rest. Vzz is the tensor's principal value of largest size. A coupling is the size of eQVzz/h, for the isotope's tabulated quadrupole moment Q (Stone, IAEA, INDC(NDS)-0833, 2021). A site's number counts its element's sites in the structure's order."], "caution": "Some of these results are doubtful; see the notes after them.", "structure": {"cell": {"a": 4.775, "b": 7.388, "c": 8.086}, "sites": [["Ca", "2a", 0, 0, 0], ["La", "2b", 0, 0.5, 0.088], ["Ag", "4d", 0, 0.198, 0.3779], ["Ag", "4d", 0, 0.3007, 0.7067]], "relaxed_in": "r²SCAN", "starting_structure": "a calculated one from the Open Quantum Materials Database"}, "values": {"sites": {"Ca": {"Vzz_1e21_V_per_m2": -0.28, "asymmetry": 0.03, "isotope": "43Ca", "quadrupole_coupling_size_MHz": 0.275, "highest_NQR_line_MHz": 0.059}, "La": {"Vzz_1e21_V_per_m2": -3.39, "asymmetry": 0.33, "Vzz_axis": "along a", "isotope": "139La", "quadrupole_coupling_size_MHz": 16.9, "highest_NQR_line_MHz": 3.58}, "Ag1": {"Vzz_1e21_V_per_m2": 7.67, "asymmetry": 0.03}, "Ag2": {"Vzz_1e21_V_per_m2": 5.5, "asymmetry": 0.19}}}, "ground_state": {"method": "r²SCAN", "program": "dft", "energy_above_hull_meV_per_atom": 0, "magnetic_order": "none"}, "notes_on_the_results": {"notes": ["At Ca, Ag1 and Ag2, a coarser mesh of k-points may change the gradient by up to a quarter, or by 0.04 × 10²¹ V/m² where it is small."]}, "run_times": {"this_property": ["r²SCAN single point with electric field gradients, 2 runs (6 atoms): 16 s (1,440 k-points) and 31 s (2,880 k-points) on 16 vCPUs (AMD EPYC)."]}}